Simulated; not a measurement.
{"formula": "VW2Ru9", "space_group": "P4/mmm", "property": "orbital make-up of the electronic states", "method": {"name": "r²SCAN, with Löwdin's projections of the states", "program": "our DFT code", "known_error": "In our tests on 61 crystals, our DFT code and VASP agreed within 0.05 eV on a centre and 1 point on a share nine times in ten, but another choice of orbitals often changes a share by 10 to 60% of itself, and typically moves a centre by 0.1 eV, or by 0.3 for an early metal's d and 0.7 for a metal's p."}, "notes": ["Our DFT code projects the states on free atoms' orbitals, made orthogonal by Löwdin's method, and our own script averages over energy, so counts and shares are approximate.", "A shell's centre is the mean energy of the middle 80% of its filled states, over all its element's atoms, and its marks are the means around their 10% and 90% points. Its count includes its share of the bonds, so a formally empty shell has one too.", "Energies are from the Fermi level, and states are counted down to −12 eV, or −17 for V 3d and W 5d. A shell may have gaps between its marks, so its centre is a mean and needn't be a level. Weight in a distant band can pull a mark far out, and the centre too.", "Densities of states are of both spins, and are converged to about 5%, except beside narrow peaks and in dips. Those at the Fermi level are averaged over about 0.1 eV, so beside a steep edge they take in its tail.", "The rest of the states lies in shells that aren't named, such as most elements' outer s, or in no orbital, as between the atoms. Most metals' empty p shells aren't projected on, so their neighbours' counts and shares take in part of that weight.", "These states are calculated without spin–orbit coupling, which would split W 5d."], "values": {"filled_shells": {"V 3d": {"electrons_per_atom": 3.8, "centre_eV": -2.01, "lower_mark_eV": -4.7, "upper_mark_eV": -0.4}, "W 5d": {"electrons_per_atom": 4.7, "centre_eV": -3.22, "lower_mark_eV": -5.5, "upper_mark_eV": -0.8}, "Ru 4d": {"electrons_per_atom": 7.2, "centre_eV": -2.9, "lower_mark_eV": -5.3, "upper_mark_eV": -0.6}}, "states_at_the_fermi_level_per_eV_per_atom": 0.9, "mean_states_per_eV_per_atom_in_ranges_from_the_fermi_level": {"−1.5 to 0 eV": 1.16, "−0.3 to 0 eV": 1.06, "0 to 0.3 eV": 0.83, "0 to 1.5 eV": 0.78}, "shares_at_the_fermi_level_percent": {"Ru 4d": 73, "W 5d": 8, "V 3d": 8, "the rest": 11}, "states_at_the_fermi_level_per_eV_per_atom_of_its_element": {"V 3d": 0.82, "W 5d": 0.44, "Ru 4d": 0.88}}, "structure": {"cell": {"a": 3.817, "c": 11.426}, "sites": [["V", "1a", 0, 0, 0], ["W", "2g", 0, 0, 0.3306], ["Ru", "1c", 0.5, 0.5, 0], ["Ru", "2e", 0, 0.5, 0.5], ["Ru", "2h", 0.5, 0.5, 0.332], ["Ru", "4i", 0, 0.5, 0.1635]], "relaxed_in": "r²SCAN", "starting_structure": "a calculated one from the Alexandria database"}, "ground_state": {"method": "r²SCAN", "program": "our DFT code", "energy_above_hull_meV_per_atom": 66, "magnetic_order": "none"}, "notes_on_the_results": {"notes": ["Within 1.5 eV of the Fermi level the density of states, per eV and atom and averaged over about 0.1 eV, is highest (1.35) at the lower end of that range. Within 1.5 eV of the Fermi level it is lowest (0.50) at +0.85 eV."]}, "run_times": {"this_property": ["Our DFT code, r²SCAN single point with density of states (12 atoms, 243 k-points, 1,734-point k-mesh for the density of states): 34 s on 16 vCPUs (Intel Xeon)."]}}